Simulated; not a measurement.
{"formula": "Cs2Pa3UO12", "space_group": "R-3m", "property": "magnetic ground state among collinear orders", "method": {"name": "r²SCAN", "program": "dft", "known_error": "On oxides and halides that come out as metals without a U in our tests, it told rightly whether a magnet has a net moment or is an antiferromagnet in 25 of 44, and gave moments to 32 of 38 that have no magnetic order. Its competing phases and elements may have used any of our builds. Put on one zero, their energies agreed within 0.13 meV per atom in nine of ten, but about one magnetic run in fifty ended in another state."}, "notes": ["The moments are spins alone, and a site's is that within a sphere whose radius is about 0.4 of its atom's shortest bond.", "A label such as O1 counts that element's sites, in the structure's order.", "The values with spin–orbit coupling rest on a further run, with no atom moved and the spins started along c. All the others leave it out.", "Few compounds of Pa have been made, so a missing competing phase is likelier than usual.", "Without a U, r²SCAN can turn an insulating oxide or halide with moments into a metal.", "r²SCAN can give a metal moments that are too large, or that the real one lacks, and can choose the wrong order."], "caution": "Some of these results are doubtful; see the notes after them.", "values": {"magnetic_order": "ferromagnetic", "kind_of_order_is_decided_in_this_method": false, "net_moment_μB_per_formula_unit": 0.98, "magnetisation_T": 0.031, "site_moments_μB": {"O1": 0.06, "O2": 0.09}, "spin_polarisation_at_fermi_level_percent": -71, "with_spin_orbit": {"net_spin_moment_μB_per_formula_unit": 0.57}, "without_it_on_the_same_k_points": {"net_spin_moment_μB_per_formula_unit": 0.97}, "list_of_orders": [{"order": "parallel spins", "energy_meV_per_magnetic_atom": 0}, {"order": "no moments", "energy_meV_per_magnetic_atom": 1.4}]}, "structure": {"cell": {"a": 8.013, "c": 19.675}, "sites": [["Cs", "6c", 0, 0, 0.3758], ["Pa", "9d", 0.5, 0, 0.5], ["U", "3a", 0, 0, 0], ["O", "18h", 0.1231, 0.8769, 0.9405], ["O", "18h", 0.1278, 0.8722, 0.1901]], "relaxed_in": "r²SCAN", "starting_structure": "a calculated one from the Alexandria database"}, "ground_state": {"method": "r²SCAN", "program": "dft", "energy_above_hull_meV_per_atom": 70}, "notes_on_the_results": {"notes": ["By their coarse meshes of k-points, the list's energies can be several meV off.", "The polarisation is averaged over about 0.1 eV, and is negative since it favours the minority spin.", "The magnetic order is undecided, since the lowest states are too close to rank with confidence. One of them has no moments, and the values are for another.", "This is the lowest state found from five collinear starts. The list's distances and energies, per O, are from rougher runs with fewer k-points, on the structure relaxed from parallel spins. With the full k-points, and relaxed only where that promised a gain, the best other state lies 1.4 meV per O higher.", "The ground state's Fermi level lies about 0.2 eV below a gap of about 2.2 eV, with 1 hole between them for every 18 atoms. The majority spin has a gap of 2.37 eV, with the Fermi level within 0.05 eV of its lower edge.", "Spin–orbit coupling takes the ground state's density of states at the Fermi level from 0.53 to 0.66 per eV per atom."]}}